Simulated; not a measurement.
{"formula": "LiPd5Tl2", "space_group": "I4/mmm", "property": "Bader charges", "method": {"name": "r²SCAN, with Bader's analysis of the density", "program": "our DFT code", "known_error": "In our tests on over 100 crystals, our DFT code's and VASP's mean charges of an element differed by 0.01 e in the median, and by about 0.3 e at most, in perchlorates, where our DFT code's match a calculation with all the electrons."}, "notes": ["Sites are numbered by element in the order of the structure's list, and are given only where an element's atoms differ by 0.05 e or more.", "A Bader charge is not an oxidation state: in a salt it's usually smaller, and in an alloy it also counts how the atoms share the space.", "Our own script averages the atoms' charges, and gives any maximum of the density on a bond between two like atoms of a non-metal or metalloid to those atoms.", "Electrons between the atoms, as in an electride, count as an atom's unless the density has a maximum there.", "The values leave out spin–orbit coupling."], "structure": {"cell": {"a": 5.851, "c": 7.671}, "sites": [["Li", "2a", 0, 0, 0], ["Pd", "2b", 0, 0, 0.5], ["Pd", "8f", 0.25, 0.25, 0.25], ["Tl", "4c", 0, 0.5, 0]], "relaxed_in": "r²SCAN", "starting_structure": "a calculated one from the Alexandria database"}, "values": {"mean_charges_e": {"Li": 0.87, "Pd": -0.29, "Tl": 0.29}, "charges_of_unlike_sites_e": {"Pd1": -0.17, "Pd2": -0.32}, "mean_basin_volumes_Å3": {"Li": 3.4, "Pd": 18.0, "Tl": 19.1}}, "ground_state": {"method": "r²SCAN", "program": "our DFT code", "energy_above_hull_meV_per_atom": 12, "magnetic_order": "none"}, "run_times": {"this_property": ["Our DFT code, r²SCAN single point with Bader charges (8 atoms, 9×9×9 k-mesh): 23 s on 4 vCPUs (Intel Xeon)."]}}